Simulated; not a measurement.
{"formula": "C8H13ClN2O4Pd", "space_group": "P2_1/m", "property": "orbital make-up of the electronic states", "method": {"name": "r²SCAN+rVV10, with Löwdin's projections of the states", "program": "our DFT code", "known_error": "In our tests on 61 crystals, our DFT code and VASP agreed within 0.05 eV on a centre and 1 point on a share nine times in ten, but another choice of orbitals often changes a share by 10 to 60% of itself, and typically moves a centre by 0.1 eV, or by 0.3 for an early metal's d and 0.7 for a metal's p."}, "notes": ["Our DFT code projects the states on free atoms' orbitals, made orthogonal by Löwdin's method, and our own script averages over energy, so counts and shares are approximate.", "A shell's centre is the mean energy of the middle 80% of its filled states, over all its element's atoms, and its marks are the means around their 10% and 90% points. Its count includes its share of the bonds, so a formally empty shell has one too.", "What a shell has below the lowest energy that is counted, as in the 2s bands of N, O and F, is left out, so its count can be short.", "Energies are from the valence-band top, and states are counted down to −12 eV. A shell may have gaps between its marks, so its centre is a mean and needn't be a level. Weight in a distant band can pull a mark far out, and the centre too.", "The shares of the highest filled and the lowest empty state are means over any states that are degenerate with them. Those within 0.3 eV can differ, since a flatter band nearby can outweigh that state.", "The rest of the states lies in shells that aren't named, such as most elements' outer s, or in no orbital, as between the atoms. Most metals' empty p shells aren't projected on, so their neighbours' counts and shares take in part of that weight.", "The remaining notes are on the crystal's structure and ground state.", "In a crystal of molecules, the gap in r²SCAN+rVV10 was typically 35 to 45% narrower than by G₀W₀ in our tests."], "values": {"filled_shells": {"N 2p": {"electrons_per_atom": 3.6, "centre_eV": -4.15, "lower_mark_eV": -6.8, "upper_mark_eV": -2.4}, "H 1s": {"electrons_per_atom": 0.6, "centre_eV": -5.14, "lower_mark_eV": -8.6, "upper_mark_eV": -2.7}, "Pd 4d": {"electrons_per_atom": 8.9, "centre_eV": -1.01, "lower_mark_eV": -5.0, "upper_mark_eV": -0.1}, "C 2p": {"electrons_per_atom": 2.9, "centre_eV": -4.63, "lower_mark_eV": -7.0, "upper_mark_eV": -1.8}, "O 2p": {"electrons_per_atom": 4.7, "centre_eV": -3.15, "lower_mark_eV": -7.8, "upper_mark_eV": -0.8}, "Cl 3p": {"electrons_per_atom": 1.4, "centre_eV": -7.71, "lower_mark_eV": -7.9, "upper_mark_eV": -6.1}}, "shares_within_0.3_eV_of_the_valence_band_top_percent": {"Pd 4d": 75, "C 2p": 12, "H 1s": 1, "O 2p": 1, "N 2p": 1, "the rest": 9}, "shares_within_0.3_eV_of_the_conduction_band_bottom_percent": {"C 2p": 48, "Pd 4d": 28, "N 2p": 7, "H 1s": 3, "the rest": 14}, "shares_of_the_highest_filled_state_percent": {"Pd 4d": 74, "C 2p": 14, "H 1s": 2, "N 2p": 1, "the rest": 9}, "shares_of_the_lowest_empty_state_percent": {"C 2p": 48, "Pd 4d": 33, "N 2p": 5, "H 1s": 1, "the rest": 13}}, "structure": {"cell": {"a": 7.194, "b": 10.388, "c": 8.102, "beta": 96.28}, "sites": [["N", "4f", 0.0824, 0.1088, 0.2176], ["H", "2e", 0.4138, 0.25, 0.4594], ["H", "4f", 0.077, 0.6322, 0.3936], ["H", "4f", 0.1948, 0.646, 0.0534], ["H", "4f", 0.2429, 0.5441, 0.5434], ["H", "4f", 0.3032, 0.5207, 0.949], ["H", "4f", 0.4067, 0.5762, 0.147], ["H", "4f", 0.5005, 0.6647, 0.7053], ["Pd", "2e", 0.9532, 0.25, 0.3397], ["C", "2e", 0.5206, 0.25, 0.3729], ["C", "2e", 0.7095, 0.25, 0.4699], ["C", "4f", 0.1676, 0.0356, 0.1506], ["C", "4f", 0.1858, 0.6356, 0.4977], ["C", "4f", 0.2752, 0.5572, 0.0702], ["O", "2e", 0.073, 0.25, 0.8441], ["O", "2e", 0.3858, 0.25, 0.9715], ["O", "4f", 0.3069, 0.1358, 0.7205], ["Cl", "2e", 0.2682, 0.25, 0.8146]], "relaxed_in": "r²SCAN+rVV10", "starting_structure": "a measured one from the Crystallography Open Database"}, "ground_state": {"method": "r²SCAN+rVV10", "program": "our DFT code", "energy_above_hull_meV_per_atom": 542, "magnetic_order": "none"}, "notes_on_the_results": {"notes": ["The remaining notes are on the crystal's structure and ground state.", "Its volume ends 6% smaller than in the measured structure from which it began. The calculation leaves out thermal and zero-point expansion."]}, "run_times": {"this_property": ["Our DFT code, r²SCAN+rVV10 single point with density of states (58 atoms, 36 k-points, 336-point k-mesh for the density of states): 72 s on 16 vCPUs (AMD EPYC)."]}}